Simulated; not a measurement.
{"property": "binding energies and charge levels of a defect pair", "host": "zinc-blende GaAs", "formula": "GaAs", "space_group": "F-43m", "defect": "Zn on a site of Ga next to a vacancy of As", "symbol": "Zn_Ga–v_As", "method": "The defects' values and the gaps are calculated by DFT, and not measured. The main ones are the hybrid HSE06's, with r²SCAN's beside them where those were obtained. The program is the DFT code, a plane-wave PAW code, at 420 eV, with one mean-value k-point in each supercell. In every functional the cell is held at r²SCAN's lattice, and the host's sites and the distances between them are r²SCAN's. At each charge r²SCAN relaxed many starts in the small cell (sites, bonds made or broken, spins and random moves), and the best of those in the main cell. HSE06 then relaxed the best few at the charges that might be stable, with further starts where a carrier might settle on one atom. In the main cell the lowest states' energies add r²SCAN's change from that k-point to a 2×2×2 mesh. Charged cells have Kumagai and Oba's correction (Phys. Rev. B 89, 195205), by our own code, with the static permittivity. Band edges are the perfect crystal's in the same functional, a hybrid's from a coarse mesh plus r²SCAN's change to a fine one, and they aren't shifted to the measured gap. As a check of the size, r²SCAN's lowest structures were relaxed again in the large cell. There is no spin–orbit coupling, dispersion term or vibrational energy. Each run's spin is collinear and fixed. Open shells with no net spin were tried only on dangling bonds in a covalent crystal, or where some moments had turned over by themselves. Holes on separate anions were mostly tried only with parallel spins, so their net spin is undecided.", "known_error": "Against 60 measured levels of pairs, most of them in Si and none a deep one in an oxide, this method's HSE06 missed by 0.09 eV on average and by at most 0.42, so close levels or spins may be in the wrong order, and 14 of the 60 came out metastable or at or beyond a band's edge. Against 18 measured binding energies HSE06 missed by 0.21 eV on average and by at most 0.74, nearly always binding too strongly. Other functionals' values weren't checked against measurements. Levels in wide-gap oxides and nitrides are probably less sure, since they move with the share of exact exchange. The large cell moved about 95% of r²SCAN's levels and bindings by 0.09 eV or less, though it tends to move a layered host's further. Searching 61 defects again, with three times the random moves, found a lower state in HSE06 for 5 of them, by 0.2 to 0.5 eV, and at 7 of 183 stable charges.", "definitions": "The two parts are nearest neighbours of their kinds of site, and an interstitial lies beside its partner or on an atom beside it. A binding energy is the separate parts' energy less the pair's, so it's positive where they attract. At a fixed charge the parts share it in the cheapest way that their counted states allow, which may leave a hole (h⁺) or an electron (e⁻) to the crystal. At a given Fermi level each has its own stable charge, and electrons come and go at that level. A neutral defect is the lowest of its neutral state and its charged ones with their carriers given to the crystal, at the band's edge or self-trapped. Each charge has the lowest sites, shape and spin that were found for it, so a level may join states on unlike sites. Levels are thermodynamic. Stable charges, structures and unlabelled values are HSE06's. A level at or just beyond an edge is of a localised state, and may lie inside the real gap, above all where HSE06's is too narrow. Another functional's values are for the same charges, from its own valence band, and may lie outside its own gap. They're left out where no such state was obtained in it, or its lowest isn't counted. A state isn't counted if a carrier has over 30% of its weight spread on the far half of the atoms, so shallow, hydrogen-like levels are missing, and such a donor or acceptor shows as charged across the gap. Nor is one in which the host breaks down at an extreme charge, by joining its anions with more holes than the parts bring or by further atoms leaving their sites, though most that have a milder charge's shape do count, as do most pairs with v_O at +2. Such states weren't searched in full. A state's energy is its cell's less the perfect cell's, with its electrons exchanged at the valence band's top and no reservoir for its atoms. Its nearest atoms are in Å from its middle. An atom's moment is the spin in its share of the cell, which can be a neighbour's dangling bond's. A small v is a vacancy.", "notes_with_values_in_HSE06_unless_they_name_another_method": ["Some of these results are doubtful; see the notes after them."], "band_gap_eV": {"HSE06": 1.35, "r2SCAN": 0.96}, "binding_energies": {"at_fixed_charge": [{"reaction": "Zn_Ga(-1) + v_As(+3) → Zn_Ga–v_As(+2)", "binding_eV": {"HSE06": 1.22, "r2SCAN": 1.16, "r2SCAN_in_the_large_cell": 1.14}}, {"reaction": "Zn_Ga(-1) + v_As(+1) → Zn_Ga–v_As(0)", "binding_eV": {"HSE06": 0.75, "r2SCAN": 0.7, "r2SCAN_in_the_large_cell": 0.7}}, {"reaction": "Zn_Ga(-1) + v_As(-1) → Zn_Ga–v_As(-2)", "binding_eV": {"HSE06": 0.06, "r2SCAN": 0.07, "r2SCAN_in_the_large_cell": 0.07}}], "by_fermi_level_in_HSE06": [{"fermi_level": "the valence band's top", "reaction": "Zn_Ga(-1) + v_As(+3) → Zn_Ga–v_As(+2)", "binding_eV": {"HSE06": 1.22}}, {"fermi_level": "mid-gap", "reaction": "Zn_Ga(-1) + v_As(+1) → Zn_Ga–v_As(0)", "binding_eV": {"HSE06": 0.75}}, {"fermi_level": "the conduction band's bottom", "reaction": "Zn_Ga(-1) + v_As(-1) → Zn_Ga–v_As(-2)", "binding_eV": {"HSE06": 0.06}}], "between_neutral_defects_in_HSE06": {"binding_eV": {"HSE06": 1.7}, "with_their_carriers_in_the_crystal": ["Zn_Ga(-1)"]}}, "stable_charges_in_HSE06": [2, 0, -2], "charge_transition_levels": [{"transition": "(+2/0)", "above_valence_band_eV": {"HSE06": 0.3, "r2SCAN": 0.07, "r2SCAN_in_the_large_cell": 0.07}, "below_conduction_band_in_HSE06_eV": 1.05}, {"transition": "(0/-2)", "above_valence_band_eV": {"HSE06": 1.12, "r2SCAN": 0.87, "r2SCAN_in_the_large_cell": 0.86}, "below_conduction_band_in_HSE06_eV": 0.23}], "levels_of_metastable_charges_between": [{"transition": "(+2/+1)", "above_valence_band_eV": {"HSE06": 0.51, "r2SCAN": 0.23}, "below_conduction_band_in_HSE06_eV": 0.84}, {"transition": "(+1/0)", "above_valence_band_eV": {"HSE06": 0.1, "r2SCAN": -0.09}, "below_conduction_band_in_HSE06_eV": 1.25}, {"transition": "(0/-1)", "above_valence_band_eV": {"HSE06": 1.13, "r2SCAN": 0.86, "r2SCAN_in_the_large_cell": 0.85}, "below_conduction_band_in_HSE06_eV": 0.21}, {"transition": "(-1/-2)", "above_valence_band_eV": {"HSE06": 1.11, "r2SCAN": 0.88, "r2SCAN_in_the_large_cell": 0.88}, "below_conduction_band_in_HSE06_eV": 0.24}], "parts_alone": {"Zn_Ga": {"stable_charges_in_HSE06": [-1], "charge_transition_levels": []}, "v_As": {"stable_charges_in_HSE06": [3, 1, -1], "charge_transition_levels": [{"transition": "(+3/+1)", "above_valence_band_eV": {"HSE06": 0.07, "r2SCAN": -0.16, "r2SCAN_in_the_large_cell": -0.15}, "below_conduction_band_in_HSE06_eV": 1.28}, {"transition": "(+1/-1)", "above_valence_band_eV": {"HSE06": 0.78, "r2SCAN": 0.56, "r2SCAN_in_the_large_cell": 0.55}, "below_conduction_band_in_HSE06_eV": 0.57}], "levels_of_metastable_charges_between": [{"transition": "(+3/+2)", "above_valence_band_eV": {"HSE06": 0.24, "r2SCAN": -0.03, "r2SCAN_in_the_large_cell": -0.03}, "below_conduction_band_in_HSE06_eV": 1.11}, {"transition": "(+1/0)", "above_valence_band_eV": {"HSE06": 0.95, "r2SCAN": 0.68, "r2SCAN_in_the_large_cell": 0.68}, "below_conduction_band_in_HSE06_eV": 0.4}, {"transition": "(0/-1)", "above_valence_band_eV": {"HSE06": 0.61, "r2SCAN": 0.43, "r2SCAN_in_the_large_cell": 0.41}, "below_conduction_band_in_HSE06_eV": 0.74}]}}, "states": [{"method": "HSE06, with r²SCAN's change to the finer mesh in its energy", "charge": 2, "stable_for_fermi_levels_eV": [0.0, 0.3], "net_spin_μB": 0, "structure": "One Zn lies 0.46 Å from a 4-fold site of Ga, with 3 As at 2.38 Å. A 4-fold site of As is empty, 2.91 Å from the Zn.", "energy_eV": {"HSE06": 5324.39}, "of_which_Kumagai_Oba_correction_eV": 0.195, "nearest_atoms": ["Zn -0.84 0.84 0.84", "As -2.00 -0.89 2.00", "As -2.00 2.00 -0.89", "As 0.89 2.00 2.00", "Ga 2.56 0.90 -2.56", "Ga -0.90 -2.56 -2.56", "Ga 2.56 -2.56 0.90"]}, {"method": "HSE06, with r²SCAN's change to the finer mesh in its energy", "charge": 1, "stable_for_fermi_levels_eV": null, "net_spin_μB": 1, "structure": "One Zn lies 0.35 Å from a 4-fold site of Ga, with 3 As at 2.39 Å. A 4-fold site of As is empty, 2.81 Å from the Zn. Its largest moments, in μB, are 0.40 on Ga and 0.11 on Ga.", "energy_eV": {"HSE06": 5324.896}, "of_which_Kumagai_Oba_correction_eV": 0.01}, {"method": "HSE06, with r²SCAN's change to the finer mesh in its energy", "charge": 0, "stable_for_fermi_levels_eV": [0.3, 1.12], "net_spin_μB": 0, "structure": "One Zn lies 0.37 Å from a 4-fold site of Ga, with 3 As at 2.39 Å. A 4-fold site of As is empty, 2.82 Å from the Zn.", "energy_eV": {"HSE06": 5324.995}, "of_which_Kumagai_Oba_correction_eV": 0, "nearest_atoms": ["Zn 0.82 -0.81 0.82", "Ga 0.24 2.16 -1.87", "Ga -1.87 2.16 0.24", "As 2.03 0.85 2.03", "As 2.02 -2.04 -0.85", "As -0.85 -2.04 2.02", "Ga -2.46 -0.83 -2.46"]}, {"method": "HSE06, with r²SCAN's change to the finer mesh in its energy", "charge": -1, "stable_for_fermi_levels_eV": null, "net_spin_μB": 1, "structure": "One Zn lies 0.32 Å from a 4-fold site of Ga, with 3 As at 2.39 to 2.40 Å. A 4-fold site of As is empty, 2.77 Å from the Zn. Of the host's other atoms, these have drawn together: Ga–Ga from 4.01 to 2.88 Å. Its largest moments, in μB, are 0.40 on Ga.", "energy_eV": {"HSE06": 5326.13}, "of_which_Kumagai_Oba_correction_eV": 0.154}, {"method": "HSE06, with r²SCAN's change to the finer mesh in its energy", "charge": -2, "stable_for_fermi_levels_eV": [1.12, 1.35], "net_spin_μB": 0, "structure": "One Ga lies between the sites, with 3 As at 2.58 to 2.92 Å and 2 Ga at 2.64 to 2.65 Å. One Zn lies 0.37 Å from a 4-fold site of Ga, with 3 As at 2.40 Å. A 4-fold site of As is empty, 1.37 Å from the Ga and 2.82 Å from the Zn. A 4-fold site of Ga is empty, 1.20 Å from the Ga and 4.31 Å from the Zn. The two empty sites are 2.45 Å apart. Those two atoms are 3.79 Å apart.", "energy_eV": {"HSE06": 5327.237}, "of_which_Kumagai_Oba_correction_eV": 0.475, "nearest_atoms": ["Ga 0.43 -0.75 -0.73", "Zn -0.76 1.81 1.80", "Ga 1.92 1.37 -1.31", "Ga 1.94 -1.30 1.36", "As -1.75 -2.46 0.12", "As -1.75 0.11 -2.48", "As 0.94 -2.52 -2.53", "As 0.91 3.02 3.02", "As -1.96 3.02 0.12", "As -1.96 0.13 3.02"], "next_state_found": {"method": "HSE06, with r²SCAN's change to the finer mesh in its energy", "higher_by_eV": {"HSE06": 0.13}, "net_spin_μB": 0, "structure": "One Zn lies 0.37 Å from a 4-fold site of Ga, with 3 As at 2.44 to 2.57 Å and 1 Ga at 2.94 Å. A 4-fold site of As is empty, 2.21 Å from the Zn. Of the host's other atoms, these have drawn together: Ga–Ga from 4.01 to 2.72 Å."}}, {"method": "HSE06, with r²SCAN's change to the finer mesh in its energy", "charge": -3, "stable_for_fermi_levels_eV": null, "net_spin_μB": 1, "structure": "One Zn lies 0.49 Å from a 4-fold site of Ga, with 3 As at 2.47 to 2.63 Å and 1 Ga at 2.76 Å. A 4-fold site of As is empty, 2.08 Å from the Zn. Of the host's other atoms, these have drawn together: Ga–Ga from 4.01 to 2.82 Å. Its largest moments, in μB, are 0.20 on Ga and 0.16 on Ga.", "energy_eV": {"HSE06": 5329.129}, "of_which_Kumagai_Oba_correction_eV": 0.945}], "search": {"charges_tried": [-4, -3, -2, -1, 0, 1, 2, 3, 4], "r2SCAN_relaxations_in_the_small_cell": 359, "r2SCAN_relaxations_in_the_main_cell": 89, "HSE06_relaxations": 22}, "host_crystal": {"lattice": "relaxed in r²SCAN", "primitive_cell_Å": ["2.8335 -2.8335 0.0000", "-2.8335 0.0000 -2.8333", "2.8335 2.8335 0.0000"], "atoms_Å": ["Ga 0.0000 0.0000 0.0000", "As 1.4167 -1.4167 -1.4167"], "static_permittivity_in_r2SCAN_xx_yy_zz": [13.6, 13.6, 13.6], "supercells": {"small": {"atoms": 64, "nearest_image_Å": 11.3}, "main": {"atoms": 216, "nearest_image_Å": 17.0, "matrix": [[3, 6, 3], [3, 0, 3], [3, 0, -3]], "k_point": [0.23, -0.23, -0.25]}, "large": {"atoms": 440, "nearest_image_Å": 23.7}}}, "notes_on_the_results": {"notes_with_values_in_HSE06_unless_they_name_another_method": ["Zn_Ga–v_As(-2) has more of the host's atoms off their sites than at +2, so its further carriers may be held by the rearranged host as much as by the defect.", "In r²SCAN, at some Fermi levels, the atoms of v_As are lower as another defect of charge -3, which isn't counted. There: One Ga lies on a 4-fold site of As, with 3 Ga at 2.39 to 2.40 Å. A 4-fold site of Ga is empty, 2.54 Å from the Ga."]}, "run_times": ["search of many r²SCAN relaxations, four at a time, in the small cell, 14 runs (63 to 64 atoms): 637 to 2,257 s each on 16 vCPUs (AMD EPYC, Intel Xeon).", "r²SCAN relaxation, in the main cell: 72 s on 32 vCPUs (AMD EPYC).", "r²SCAN relaxation, in the main cell, 90 runs: 7 to 29 s each on one H100.", "HSE06 band edges, in the primitive cell (2 atoms): 15 s on 32 vCPUs (AMD EPYC).", "r²SCAN band edges, in the primitive cell, 2 runs (2 atoms): 6 to 25 s each on 32 vCPUs (AMD EPYC).", "HSE06 relaxation, in the main cell, 23 runs: 16 to 124 s each on one H100.", "r²SCAN single point, in the main cell on 2×2×2 k-points: 273 s on 32 vCPUs (AMD EPYC).", "r²SCAN single point, in the main cell on 2×2×2 k-points, 26 runs: 11 to 21 s each on one H100.", "r²SCAN single point, in the main cell, 12 runs: 5 to 9 s each on one H100.", "r²SCAN relaxation, in the large cell, 5 runs: 14 to 36 s each on one H100."]}